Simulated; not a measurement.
{"step": "Rh(hfac)(CO)2* → Rh(CO)2* + hfac*", "covered_by": "O*, 10 in the cell, or 5.6 a nm²", "abbreviations": {"hfac": "hexafluoroacetylacetonate, C5HO2F6"}, "face": "Rh(211)", "about": "Part of a network of reactions for the thermal atomic layer deposition of Rh on itself. The slab was cut from the crystal at rev-vdW-DF2's lattice (a = 3.811 Å), and is 8.4 Å thick, with its lowest 50% of atoms held. It has (111) terraces three atoms wide, between (100) steps. In rev-vdW-DF2's tests of this slab with Cl, CO and an adatom, a finer k-mesh than the energies' moved an energy of adsorption by up to 0.02 eV (1.3%), a wider cell (where the site was the same) by 0.006 eV (0.4%), and more held layers by 0.03 eV (1.7%), where the percentages are of those energies' mean size. The clean slab has no moment in rev-vdW-DF2, but r²SCAN+rVV10 has a magnetic state that is 2 meV an atom lower, which isn't used.", "method": "Plane-wave PAW DFT in our DFT code. rev-vdW-DF2 made the structures and vibrations, from starts that learned potentials proposed, and r²SCAN+rVV10, optB88-vdW and RPBE are single points on those structures. optB88-vdW is close kin to rev-vdW-DF2, so their agreement shows little. RPBE has no dispersion, so it binds large fragments too weakly, to the slab and to each other. A star marks what is adsorbed. Energies are electronic, with no zero-point energy unless they say so. PET-MAD ran with D3 dispersion. The slab is Rh120, with its lowest 60 atoms held, in a cell of 1.78 nm² by 27.5 Å, with a dipole correction. Its k-mesh is 2×2 shifted for structures and 2×2 shifted for energies, which are extrapolated from a Gaussian smearing of 0.2 eV. Each energy had a search for lower electronic states. rev-vdW-DF2's also tested for a magnet, and the other methods have spin only where it found one. In a bond or a structure the slab's atoms are marked (s) and the layer's (l), and z is from the slab's highest atom under the layer alone. Atoms count as bonded within 1.22 times the sum of their covalent radii plus 0.1 Å, and hollows of different stacking aren't told apart. Wavenumbers are with the slab held still, so by the reduced mass the stretch of a bond to one of its atoms is too low, by up to about half where that atom is much the lighter. The layer is held still too, so the stretch of a heavy atom's bond to one of its light atoms can be several times too low. The layer's copies are spectators, and whatever the equation names is added to them. Every structure has that same count, which stay whole on the slab but are arranged anew, and its energy is taken against the layer alone, as its own search arranged it, which needn't be the lowest way. What is added can squeeze the spectators into the rest of a small cell, which can cost more than on a wide face at this coverage. Only a metal atom that is added, bare or in a complex, may bond to spectators, and not if one of its ligands is their like. Any other bond to one counts as another species, and so as another step. Whether such a layer would form, or last at a process's temperature, isn't tested here. Each reactant and product is at its lowest found, in a cell of its own with the whole layer. But Rh(hfac)(CO)2* was sought by landing the free molecule, so a lower form may lie behind a barrier. A path may pass through such a form, and the values still count from the given one.", "the_layer_alone_in_rev-vdW-DF2": {"copies_by_their_bonds": {"O to 3 Rh": 10}}, "search": "The learned potential PET-MAD began 32 scans, tried tops in 96 further arrangements of the spectators, and refined the lowest. DFT tried 2 of its lowest paths, and a lower one may exist. Moves between sites, of the spectators too, are taken to be faster than the step.", "known_errors": ["Against 15 barriers of small molecules on Ru, Rh, Ir and NiAl, derived from measurements (three are those of functionals that match molecular beams, one of them RPBE), the mean absolute error was 0.41 eV (46% of the mean size) in rev-vdW-DF2, 0.50 (55%) in r²SCAN+rVV10, 0.35 (39%) in optB88-vdW and 0.16 (18%) in RPBE. On average rev-vdW-DF2 put the 7 from the gas 0.56 eV (77%) too low, the 5 splittings on the surface 0.29 eV (31%) too low and the 3 recombinations 0.28 eV (22%) too high. In rev-vdW-DF2, 29 differences between them of over 0.2 eV (0.87 on average) were 58% off, and 86% had the right sign. So rev-vdW-DF2 missed our pass mark (0.2 eV and 25%, with differences under 50% off and 85% right in sign). RPBE met it. Trends between faces are barely tested. No measured case had a halogen, a precursor or a large ligand, or was on Mo or a silicide.", "In all 26 whole reactions that were checked against tabulated enthalpies (of metal halides, carbonyls and RuO₄), all four methods put the way from the gaseous precursor to the film too far uphill, by a mean 1.6 to 1.9 eV a molecule (47% to 57% of the mean size). Their spread doesn't show this error, and how it's shared among the steps is unknown.", "That check is of clean faces. Among spectators only two values were checked, water's binding among O on Ru and CO's barrier to burning among O on Rh (with 0.44 of a layer, against the measured 0.5), and the mean absolute error was 0.18 eV (20% of the mean size) in rev-vdW-DF2, 0.33 (37%) in r²SCAN+rVV10, 0.18 (21%) in optB88-vdW and 0.27 (30%) in RPBE. These are too few for a pass.", "A lower arrangement may exist. A fragment that is no step's reactant has seldom had such a start.", "Of 161 random states and tops on covered faces, a search twice as long from another seed found one lower by over 0.1 eV for 29 (18%), by 1.12 eV at most, and only a higher one for 25. It found one for 1 of the 2 that had none.", "In 14 random cases with no spin in the narrower cells, VASP's r²SCAN+rVV10 gave the saddles' heights over their two ends within 0.008 eV of this program's on average (1.0% of their mean size), and 0.04 eV at worst."], "outcome": "The top is a saddle that was converged on DFT's forces, with a negative curvature along its mode. DFT relaxations from its two sides gave the structures before and after it. Those could stop at 0.05 eV/Å, so either may be a shelf and no true minimum.", "top_above_the_reactants_eV": {"covered": {"rev-vdW-DF2": 0.85, "r²SCAN+rVV10": 0.79, "optB88-vdW": 0.84, "RPBE": 1.12, "range": "0.33 eV, 37% of their mean size (0.06 eV without RPBE)"}, "clean": {"rev-vdW-DF2": 0.55, "r²SCAN+rVV10": 0.56, "optB88-vdW": 0.59, "RPBE": 0.53}}, "top_above_the_free_molecule_eV": {"covered": {"rev-vdW-DF2": -1.28, "r²SCAN+rVV10": -1.96, "optB88-vdW": -1.35, "RPBE": 1.4, "range": "3.36 eV, 224% of their mean size (0.68 eV without RPBE)", "signs": "differ, but only by RPBE's"}, "clean": {"rev-vdW-DF2": -3.49, "r²SCAN+rVV10": -4.24, "optB88-vdW": -3.49, "RPBE": -0.97}}, "rise_of_the_top_from_the_clean_face_eV": {"rev-vdW-DF2": 2.2, "r²SCAN+rVV10": 2.28, "optB88-vdW": 2.14, "RPBE": 2.38, "range": "0.24 eV, 11% of their mean size (0.14 eV without RPBE)", "signs": "agree"}, "entrance": "PET-MAD pressed the molecule through the layer onto the slab and lifted it off in several ways, and DFT relaxed only the highest point of the lowest one or two, with the height of its centre held and springs that keep its bonds from stretching far, which can raise it. A point whose layer then moved by over 0.8 Å is passed over, so the easiest way in may be lower. It lay 2.9 Å from the slab, and at -0.44 eV against the free molecule in rev-vdW-DF2. So no clear barrier over the gas was seen, but the potential may hide one further in.", "rates": {"about": "By transition-state theory, at kT/h over the highest in free energy of the top and the two sides, with no tunnelling, diffusion or count of equivalent paths. Where two fragments meet, a constant is per site, and is to be multiplied by both coverages. The adsorbate's atoms vibrate harmonically on a rigid slab, with imaginary modes and those under 50 cm⁻¹ raised to that, which understates the entropy of what is loosely bound. They leave out the layer's own vibrations and the entropy of its arrangements. The products apart have no energy here, so no rise to them is counted.", "°C": [200, 300, 400], "forward": {"rev-vdW-DF2_zero_point_change_to_the_top_eV": -0.04, "rev-vdW-DF2_prefactor_over_the_top_at_300_°C_per_s": "1.0e+13", "log10_rate_constant_per_s": {"rev-vdW-DF2": [4.4, 5.9, 7.0], "r²SCAN+rVV10": [5.0, 6.5, 7.5], "optB88-vdW": [4.4, 6.0, 7.0], "RPBE": [1.5, 3.5, 5.0], "range": [3.5, 3.0, 2.5], "range_without_RPBE": [0.6, 0.6, 0.5]}}, "from_the_gas": {"about": "Of an ideal gas that is trapped at every collision, and then either leaves or takes this step, on 15 sites a nm². It assumes a free way to where the path begins, which may be a ready hole in the layer, so the real chance may be orders of magnitude lower.", "collisions_per_site_and_s_at_10_Pa": [4200.0, 3800.0, 3500.0], "log10_chance_per_collision_if_the_way_in_is_free": {"rev-vdW-DF2": [0.0, 0.0, 0.0], "r²SCAN+rVV10": [0.0, 0.0, 0.0], "optB88-vdW": [0.0, 0.0, 0.0], "RPBE": [-20.9, -18.2, -16.3], "range": [20.9, 18.2, 16.3], "range_without_RPBE": [0.0, 0.0, 0.0]}}}, "in_rev-vdW-DF2": {"apart": {"Rh(hfac)(CO)2*": "Rh to 5 Rh; C to 1 Rh; C to 2 Rh"}, "along_the_path": {"before": {"eV_against_the_top_on_the_structures_mesh": -0.83, "parting_Rh1–O11_Å": 2.22, "bonded": "Rh to 5 Rh; C to 1 Rh (×4); O to 1 Rh"}, "top": {"eV_against_the_top_on_the_structures_mesh": 0.0, "parting_Rh1–O11_Å": 3.94, "bonded": "Rh to 4 Rh; C to 1 Rh (×4); O to 1 Rh"}, "after": {"eV_against_the_top_on_the_structures_mesh": -0.16, "parting_Rh1–O11_Å": 5.13, "bonded": "Rh to 5 Rh; C to 1 Rh (×4); O to 1 Rh"}}, "at_the_top": {"bonds_to_the_slab_Å": {"Rh1–Rh(s)": [2.5, 2.67, 2.7, 3.0], "C2–Rh(s)": [2.0], "C4–Rh(s)": [1.98], "O6–Rh(s)": [2.06], "C7–Rh(s)": [2.33], "C8–Rh(s)": [2.17]}, "own_bonds_Å": {"Rh1–C2": 2.0, "C2–O3": 1.18, "Rh1–C4": 1.98, "C4–O5": 1.18, "O6–C7": 1.29, "C7–C8": 1.45, "C8–C10": 1.47, "C10–O11": 1.22, "C10–C12": 1.56, "C12–F13": 1.36, "C12–F14": 1.36, "C12–F15": 1.33, "C7–C16": 1.55, "C16–F17": 1.35, "C16–F18": 1.34, "C16–F19": 1.36}, "bader_charge_e": -0.73, "bader_charges_e": {"Rh1": 0.3, "C2": 0.81, "O3": -1.04, "C4": 0.84, "O5": -1.04, "O6": -1.01, "C7": 0.71, "C8": -0.11, "C10": 1.01, "O11": -1.07, "C12": 1.75, "F13": -0.62, "F14": -0.63, "F15": -0.62, "C16": 1.77, "F17": -0.63, "F18": -0.63, "F19": -0.61}, "work_function_eV": {"the_layer_alone": 5.63, "with_it": 6.03}, "wavenumbers_cm-1": "35i 28 29 34 40 44 54 60 72 81 106 117 125 144 177 193 204 213 215 223 303 320 322 361 361 386 393 400 407 420 423 486 492 506 539 547 614 638 703 730 769 856 957 1000 1054 1063 1077 1128 1135 1193 1234 1369 1399 1664 1822 1836 3048", "to_the_nearest_spectators_Å": ["C8–O(l) 2.73", "F15–O(l) 2.88", "C4–O(l) 2.93"], "structure_Å": "Rh1 0.00 0.00 0.78; C2 -1.30 -1.27 1.61; O3 -1.39 -1.74 2.68; C4 1.44 1.30 1.20; O5 1.79 1.64 2.27; O6 -2.21 1.71 1.91; C7 -3.03 2.70 2.03; C8 -2.65 4.10 2.02; H9 -3.34 4.76 2.57; C10 -1.23 4.45 2.14; O11 -0.27 3.82 1.73; C12 -0.97 5.78 2.93; F13 -1.68 5.79 4.09; F14 -1.38 6.85 2.20; F15 0.32 5.93 3.23; C16 -4.40 2.35 2.69; F17 -5.42 3.12 2.25; F18 -4.72 1.06 2.49; F19 -4.29 2.55 4.03; Rh(s) -0.16 -0.44 -1.67; Rh(s) 1.76 1.36 -0.76; Rh(s) 2.20 -1.29 -0.79; Rh(s) -2.36 -0.92 -0.06; Rh(s) -2.75 1.75 -0.08; Rh(s) -3.31 4.38 -0.02; O(l) -4.70 5.45 0.83; O(l) 1.61 6.80 0.81; O(l) 2.40 4.02 0.69"}}, "notes": ["Rh(hfac)(CO)2* is bound differently on the clean face (Rh to 5 Rh; C to 1 Rh (×4); O to 1 Rh), so the two faces' values are of unlike states.", "In RPBE the reactant lies above the free molecule at this structure, so barriers and rates from that state mean little there."], "run_times": ["a search for a fragment's layers with the learned potential PET-MAD (160 atoms): 5,590 s on 16 vCPUs (Intel Xeon).", "anneals by molecular dynamics, and relaxations with a learned potential, and not DFT (130 atoms): 33 s on one shared H100.", "relaxations with a learned potential, and not DFT (130 atoms): 1 s on one shared H100.", "rev-vdW-DF2 relaxation of a slab in our DFT code, 4 runs (130 atoms): 107 to 210 s each on 16 vCPUs (AMD EPYC, Intel Xeon).", "rev-vdW-DF2 single point on a slab in our DFT code, with a search for lower electronic states, 4 runs (130 to 149 atoms): 101 to 650 s each on 16 vCPUs (AMD EPYC).", "a search for a fragment's poses with the learned potential PET-MAD (139 atoms): 3,197 s on 16 vCPUs (Intel Xeon).", "a search for a step's saddles with the learned potential PET-MAD, 2 runs (139 to 149 atoms): 2,907 to 6,785 s each on 16 vCPUs (Intel Xeon).", "a search for a fragment's poses among spectators with the learned potential PET-MAD (149 atoms): 2,666 s on 16 vCPUs (Intel Xeon).", "rev-vdW-DF2 search for a saddle and its ends in our DFT code, with the learned potential PET-MAD choosing the steps (149 atoms): 2,920 s on 16 vCPUs (AMD EPYC).", "r²SCAN+rVV10 single point on a slab in our DFT code, with a search for lower electronic states, 2 runs (130 to 149 atoms): 322 to 545 s each on 16 vCPUs (AMD EPYC).", "optB88-vdW single point on a slab in our DFT code, with a search for lower electronic states, 2 runs (130 to 149 atoms): 100 to 168 s each on 16 vCPUs (AMD EPYC, Intel Xeon).", "RPBE single point on a slab in our DFT code, with a search for lower electronic states, 2 runs (130 to 149 atoms): 75 to 106 s each on 16 vCPUs (AMD EPYC).", "rev-vdW-DF2 force constants of an adsorbate by finite differences in our DFT code, 4 runs (149 atoms): 1,363 to 2,623 s each on 16 vCPUs (AMD EPYC, Intel Xeon)."]}